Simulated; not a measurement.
{"series": "Capture at the (+2/+1) level of Pd on a group-IV site, in several hosts", "what_changes": "the host", "about": "These values are gathered from the members' own records, and the series may have further members that aren't given here. A pair of members is compared in the methods that have both. The methods disagree on it if two put it in opposite orders, each by more than any stated margin, and it's otherwise too close to tell if one is within that margin. Signs are counted likewise. A percentage is null where the mean size is within the margin. Agreement between methods doesn't show that they're right.", "quantities": [{"quantity": "the level above the valence band, in eV", "methods_and_checks": ["DFT, in supercells of 120 to 224 sites, with the screened hybrid HSE06, r²SCAN with 1/ε∞ of exact exchange (DD-r²SCAN), the middle-range hybrid HISS and plain r²SCAN. Each has its own band edges and its own curves, along the line between the two charges' minima. A small v is a vacancy. HSE06's levels passed their lab check, missing 55 measured ones, mostly in Si, Ge and GaN, by 0.13 eV on average (10% of the gap), while HISS's and r²SCAN's failed it. HSE06's differences within a host missed by 0.14 eV, nearly their own mean size, its only three in oxides were about 0.4 eV too shallow, and no gate oxide or silicon nitride was checked."], "members": [{"member": "Pd_Si in silicon", "note": "It's outside the gap in r²SCAN.", "HSE06": 0.04, "DD-r²SCAN": 0.04, "HISS": 0.1, "r²SCAN": -0.07}, {"member": "Pd_Si in 4H-SiC", "note": "It lies on the hexagonal site of Si.", "HSE06": 0.35, "DD-r²SCAN": 0.46, "HISS": 0.46, "r²SCAN": 0.14}, {"member": "Pd_C in diamond", "HSE06": 0.95, "DD-r²SCAN": 1.06, "HISS": 1.11, "r²SCAN": 0.64}], "agreement": {"margin": 0.03, "all methods": {"on_each_member's_sign": {"agree": 2, "disagree": 1}, "on_each_pair's_order": {"agree": 3, "disagree": 0}}, "DD-r²SCAN against HSE06": {"on_each_member's_sign": {"agree": 3, "disagree": 0}, "on_each_pair's_order": {"agree": 3, "disagree": 0}, "mean_difference": 0.0733, "mean_absolute_difference_as_percent_of_the_mean_size": 16.4, "mean_absolute_difference_in_changes_between_members_as_percent_of_their_mean_size": 12.1}, "HISS against HSE06": {"on_each_member's_sign": {"agree": 3, "disagree": 0}, "on_each_pair's_order": {"agree": 3, "disagree": 0}, "mean_difference": 0.11, "mean_absolute_difference_as_percent_of_the_mean_size": 24.6, "mean_absolute_difference_in_changes_between_members_as_percent_of_their_mean_size": 11.0}, "r²SCAN against HSE06": {"on_each_member's_sign": {"agree": 2, "disagree": 1}, "on_each_pair's_order": {"agree": 3, "disagree": 0}, "mean_difference": -0.21, "mean_absolute_difference_as_percent_of_the_mean_size": 47.0, "mean_absolute_difference_in_changes_between_members_as_percent_of_their_mean_size": 22.0}}}, {"quantity": "the mean of the two charges' relaxation energies, in eV", "methods_and_checks": ["DFT, in supercells of 120 to 224 sites, with the screened hybrid HSE06, r²SCAN with 1/ε∞ of exact exchange (DD-r²SCAN), the middle-range hybrid HISS and plain r²SCAN. Each has its own band edges and its own curves, along the line between the two charges' minima. A small v is a vacancy. These missed their lab check: 20 in HSE06, mostly in GaN, were too large by 0.17 eV on average (53% of their mean), as an offset and not a factor, though changes within a host were good to 28%."], "members": [{"member": "Pd_Si in silicon", "HSE06": 0.13, "DD-r²SCAN": 0.12, "HISS": 0.15, "r²SCAN": 0.07}, {"member": "Pd_Si in 4H-SiC", "note": "It lies on the hexagonal site of Si.", "HSE06": 0.28, "DD-r²SCAN": 0.28, "HISS": 0.32, "r²SCAN": 0.23}, {"member": "Pd_C in diamond", "HSE06": 0.27, "DD-r²SCAN": 0.28, "HISS": 0.31, "r²SCAN": 0.23}], "agreement": {"margin": 0.03, "all methods": {"on_each_member's_sign": {"agree": 3, "disagree": 0}, "on_each_pair's_order": {"agree": 2, "disagree": 0, "too_close_to_tell": 1}}, "DD-r²SCAN against HSE06": {"on_each_member's_sign": {"agree": 3, "disagree": 0}, "on_each_pair's_order": {"agree": 2, "disagree": 0, "too_close_to_tell": 1}, "mean_difference": 0.0, "mean_absolute_difference_as_percent_of_the_mean_size": 2.9, "mean_absolute_difference_in_changes_between_members_as_percent_of_their_mean_size": 13.3}, "HISS against HSE06": {"on_each_member's_sign": {"agree": 3, "disagree": 0}, "on_each_pair's_order": {"agree": 2, "disagree": 0, "too_close_to_tell": 1}, "mean_difference": 0.0333, "mean_absolute_difference_as_percent_of_the_mean_size": 14.7, "mean_absolute_difference_in_changes_between_members_as_percent_of_their_mean_size": 13.3}, "r²SCAN against HSE06": {"on_each_member's_sign": {"agree": 3, "disagree": 0}, "on_each_pair's_order": {"agree": 2, "disagree": 0, "too_close_to_tell": 1}, "mean_difference": -0.05, "mean_absolute_difference_as_percent_of_the_mean_size": 22.1, "mean_absolute_difference_in_changes_between_members_as_percent_of_their_mean_size": 13.3}}}, {"quantity": "the classical barrier to capturing a hole, in eV, where the level is in the gap and the curves give one under 2.5", "methods_and_checks": ["DFT, in supercells of 120 to 224 sites, with the screened hybrid HSE06, r²SCAN with 1/ε∞ of exact exchange (DD-r²SCAN), the middle-range hybrid HISS and plain r²SCAN. Each has its own band edges and its own curves, along the line between the two charges' minima. A small v is a vacancy. These missed their lab check: half of 16 in HSE06 were 0.12 to 2.3 eV where the measured activation energy is under 0.09, so a high one doesn't show that the real capture is slow."], "members": [{"member": "Pd_Si in silicon", "HSE06": 0.02, "DD-r²SCAN": 0.02, "HISS": 0.0}, {"member": "Pd_Si in 4H-SiC", "note": "It lies on the hexagonal site of Si.", "HSE06": 0.01, "DD-r²SCAN": 0.04, "HISS": 0.02, "r²SCAN": 0.01}, {"member": "Pd_C in diamond"}]}]}